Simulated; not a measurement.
{"formula": "Ba2PrSbO6", "space_group": "R-3", "property": "lattice thermal conductivity", "of": {"temperature_K": 600}, "method": {"name": "the phonons' Boltzmann equation with three-phonon, four-phonon and isotope scattering, and wave-like tunnelling between branches, on forces from r²SCAN", "program": "Our DFT code, phono3py 4.13 and FourPhonon 1.3, with our own scripts for the force constants", "known_error": "In our tests near 300 K, some in PBEsol, crystals that were too anharmonic for this method or had imaginary modes came out at 0.3 to 4 times the measured value."}, "notes": ["The crystal is taken as perfectly ordered, and any mixing of its elements on one kind of site, as in a solid solution, would usually lower the conductivity, and greatly if their masses differ widely.", "Wavevectors q are in the reciprocal axes of the conventional cell.", "Our tests of these vibrations against measurement had no crystal with a partly filled 4f shell in the core.", "The values leave out spin–orbit coupling.", "The remaining notes are on the crystal's structure and ground state.", "Pr is calculated as trivalent, with its 4f electrons held in the core, so their moment and levels are left out. Its PAW file is pslibrary's, regenerated with an added f projector that was set by agreement with VASP.", "Pr's filled 4f level can really lie above the anions' bands, and narrow the gap greatly.", "The gap in r²SCAN is usually too narrow, unless a real 4f level lies inside it.", "The ground state's values with spin–orbit coupling are our DFT code's without it, plus the changes that VASP finds in r²SCAN, since our DFT code can't add it with our PAW files that hold 4f electrons in the core."], "caution": "Some of these results are doubtful; see the notes after them.", "values": {"conductivity_W_per_m_K": null}, "structure": {"cell": {"a": 6.116, "c": 14.831}, "sites": [["Ba", "6c", 0, 0, 0.2514], ["Pr", "3a", 0, 0, 0], ["Sb", "3b", 0, 0, 0.5], ["O", "18f", 0.0296, 0.4686, 0.2441]], "relaxed_in": "r²SCAN", "starting_structure": "a calculated one from the Materials Project"}, "ground_state": {"method": "r²SCAN", "program": "our DFT code", "energy_above_hull_meV_per_atom": 0, "magnetic_order_without_4f_moments": "none"}, "notes_on_the_results": {"notes": ["The conductivity isn't settled, since at 600 K the calculated widths of its phonons are on average 12.1% of their frequencies, and we trust this perturbation theory only up to 8%. Without four-phonon scattering, whose calculated rates are unsure once they are so high, the mean width would be 6.5%. The fitted force constants give no imaginary phonon.", "The solution itself came to 0.89 W/(m K), as a mean over directions. That and the figures below may be far off, and count as no values. In our tests, crystals that were too anharmonic mostly came out at 0.4 to 0.9 times their measured conductivities, but CuI at 4 times. The force constants were fitted to the forces in 142 randomly displaced supercells, with Born charges found by perturbation theory in our DFT code with r²SCAN.", "By direction, the solution came to 0.90 W/(m K) in the plane of a and b, and 0.86 along c.", "The heat capacity is 2.45 MJ/(m³ K). In displacements as large as classical thermal motion's, the cubic forces are 21% of the harmonic ones. The strongest bonds set that figure, which says little of a loosely held atom. Over all the modes, most of which carry little heat, the phonons' widths are on average 12.1% of their frequencies, and would be 6.5% without four-phonon scattering. Four-phonon collisions make 39% of the scattering of those that carry the heat.", "Half of the heat is carried by phonons below 143 cm⁻¹, and nine tenths below 551, in a spectrum that reaches 735 and whose widest gap runs from 425 to 524. Half is carried by free paths of over 0.58 nm, in modes that hold 12% of the heat capacity. Half is carried by phonons that are faster than 1.9 km/s, and half by those that live longer than 0.35 ps. These medians follow whichever modes still carry the heat, so more scattering can raise them.", "By frequency, in steps of 100 cm⁻¹ from zero, the shares of the heat are 29, 40, 7, 8, 3 and 11%, with 3% above 600. By branch, counted from the lowest at each wavevector, the first 6 carry 8, 8, 3, 3, 4 and 2%, and the other 24 together 72%.", "These are the 8 modes with the largest shares of the heat on this mesh of 1,215 wavevectors, each with its number of equivalent wavevectors, its frequency, speed and lifetime, and their joint share: branch 3 at q = (0, 0, 1/5), ×2, 24 cm⁻¹, 5.3 km/s, 1.1 ps, 0.4%; branch 1 at q = (0, 1/9, 1/5), ×6, 20 cm⁻¹, 3.2 km/s, 0.71 ps, 0.4%; branch 3 at q = (0, 0, 2/5), ×2, 47 cm⁻¹, 4.9 km/s, 1.3 ps, 0.4%; branch 2 at q = (0, 1/9, 3/5), ×6, 43 cm⁻¹, 2.5 km/s, 1.4 ps, 0.4%; branch 1 at q = (1/9, 0, 1/5), ×6, 21 cm⁻¹, 3.5 km/s, 0.53 ps, 0.4%; branch 1 at q = (1/9, 0, 0), ×6, 13 cm⁻¹, 2.7 km/s, 0.68 ps, 0.3%; branch 5 at q = (0, 1/9, 1/5), ×6, 55 cm⁻¹, 4.4 km/s, 0.32 ps, 0.3%; branch 2 at q = (1/9, 0, 0), ×6, 21 cm⁻¹, 2.9 km/s, 0.58 ps, 0.3%. The modes nearest Γ also stand for the longer waves that the mesh misses, so their shares, and those of the lowest frequencies, depend on the mesh. The four-phonon rates are sampled at random, so the lifetime and share of a mode that is scattered mostly that way can be far off.", "It would be 40% higher without four-phonon scattering, the same with one isotope of each element, and 1% lower by relaxation times, which treat every collision as resisting the flow. Tunnelling between modes gives 57% of it, or 0.51 W/(m K), which is left out of the shares of the heat above. In grains of 100 nm, whose walls scatter every phonon, it is 0.88 W/(m K), or 99% as much. That includes 0.51 W/(m K) of tunnelling, which was calculated again with the walls' scattering added to the modes' widths. Of the heat in those grains, tunnelling aside, half is carried below 143 cm⁻¹ and nine tenths below 551, and the lowest three branches carry 20%. With tunnelling, the conductivity within such a grain is 0.90 W/(m K) along a, 0.90 along b and 0.86 along c. Tunnelling isn't calculated again for the mean values without four-phonon scattering and with one isotope of each element, but is held at 0.51 W/(m K).", "By the fitted force constants, the lowest optical mode at Γ is 33 cm⁻¹, with 91% of its kinetic energy on O; and the lowest mode of the waves that double the cell, at q = (1/2, 0, 1/2), is 54 cm⁻¹, moving the atoms mostly perpendicular to c, with 60% of its kinetic energy on Ba, 22% on O and 18% on Pr. Under 40 cm⁻¹ the fit can be off by tens of cm⁻¹, and can hide a weak instability. A mode can be low because its atoms are heavy, so these shares needn't show which atom is held most loosely.", "At 600 K its phonons are strongly damped. Heat then also shifts their frequencies, which is left out, and can change the value by a third or more. The 4f levels of Pr, which scatter phonons and hold heat in a real crystal, are left out.", "A separate calculation of its harmonic spectrum, by frozen waves, found no imaginary mode at its own wavevectors."]}, "run_times": {"this_property": ["Drawing of randomly displaced supercells: 2 s on 4 vCPUs (Intel Xeon).", "Our DFT code, r²SCAN single point, 124 runs: from 10 s (30 atoms, 4 k-points) to 26 s (40 atoms, 2×2×2 k-mesh) on 4 vCPUs (AMD EPYC), summing to 36 min.", "Our DFT code, r²SCAN single point, 22 runs (50 atoms): from 8 s to 12 s (both of those: 2×2×2 k-mesh) on 16 vCPUs (AMD EPYC), summing to 3.6 min.", "Our DFT code, r²SCAN DFPT permittivity and Born charges with their ground state (10 atoms, 4×4×4 k-mesh, 4×4×4 k-mesh for the field's response in a reduced basis, 8×8×8 k-mesh for the sum of the electric susceptibility): 68 s on 16 vCPUs (AMD EPYC).", "phono3py and FourPhonon, phonon Boltzmann transport with three-phonon scattering and randomly sampled four-phonon processes, after a fit of force constants to given forces (10 atoms, 1,215 three-phonon q-points): 4.7 min on 16 vCPUs (AMD EPYC).", "Together these used 4.9 vCPU-hours."]}}